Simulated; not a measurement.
{"molecule": "BiPh3", "what": "The cross section and rate for the ionisation of triphenylbismuth by electrons, with its polarisability, in the gas", "formula": "C18H15Bi", "ligands": {"Ph": "phenyl"}, "about": "Each species is calculated as one molecule in vacuum, in its lowest form found. Molecules are chosen to fill series, and some have never been made.", "series": ["The ions of BiX3, in the gas", "The ions of BiPhₙ, in the gas"], "method": {"structure": "The lowest form found of the neutral, a singlet, from starts that the learned potential OrbMol-v2 proposed. It was relaxed in ωB97X-D3(BJ), in PySCF.", "cross_section": "The binary-encounter-Bethe (BEB) model of Kim and Rudd (Phys. Rev. A 50, 3954), a formula with no fitted constant, on the binding and kinetic energies of Hartree–Fock orbitals from PySCF 2.15.1. Those are in def2-TZVP. The level with the largest share (81%) of the orbital that ωB97X-D3(BJ)'s ion lacks is moved to ωB97M-V's vertical ionisation energy, as is any that lies above that, and the others keep Hartree–Fock's energies, which are often too deep. The rates depend strongly on those levels, so they're rougher than the peak. It's the total over all the ions that a collision gives, but leaves out excitation followed by autoionisation. Orbitals of like energies are listed together. Atoms beyond Ne have that basis uncontracted, and SBKJC core potentials, after Huo and Kim (Chem. Phys. Lett. 319, 576). Ionisation from those cores is left out.", "on_G₀W₀'s_levels": "The same sum, on ωB97X-D3(BJ)'s orbitals in that basis, with their binding energies from PySCF's G₀W₀ (density-fitted, by analytic continuation), and with no level moved. Each estimates a band of the photoelectron spectrum, without spin–orbit coupling, though beyond about 20 eV a real band often breaks up into satellites. Levels that DFT puts deeper than 40 eV only keep DFT's energies, and are marked so. A level's make-up is Löwdin's, in the free atoms' orbitals.", "dipole_and_polarisability": "ωB97M-V without its VV10 term, in PySCF, with all electrons in x2c-TZVPPall and diffuse functions. The polarisability is the electronic part alone, from the dipole in small static fields."}, "checks_against_measurements": ["On 13 measured peak cross sections of main-group molecules (etchants, CO2 and halides of Si, Ga, Ge and Sn), BEB on Hartree–Fock's levels is off by a mean of 1.54 Å² (20.6%), and it misses the limits that were set beforehand (20% in values, 50% in their differences, and 85% of those with the right sign). Its mean signed error is -9.8%, and its largest is 3.71 Å². Its differences between related molecules are 38% off, and 10 of the 11 that are clearly not zero have the right sign. On those 13, BEB on G₀W₀'s levels is off by 22.7%, and misses the limits too. On 7 more (alcohols, oxides of nitrogen and C2H2), which are too few to judge, the two are off by 12.5% and 20.6%, or 16.1% and 19.5% with a rough value for SiMe4.", "The rates, and the cross sections away from the peak, aren't checked.", "On 240 measured photoelectron bands up to 20 eV, of 50 small closed-shell molecules with no metal (matched in order), G₀W₀ is off by a mean of 0.24 eV (1.6%) and at most 1.0 eV, which passes the limit of 3% that was set beforehand. On 58 measured first bands of closed shells, many with heavy atoms, G₀W₀ is off by a mean of 0.15 eV (1.3%) and at most 0.5 eV, which passes the limit of 3% that was set beforehand. Radicals' aren't checked.", "On 16 measured polarisabilities (of hydrides, halides, three metallocenes and OsO4), ωB97M-V is off by a mean of 0.31 Å³ (3.6%), which passes the limit of 6% that was set beforehand, as do its trends. It had no case like this one, so this counts as unchecked."], "vertical_ionisation_energy_eV": {"ωB97M-V": 8.12, "PBE0-D3(BJ)": 7.83, "r²SCAN-D4": 7.64, "B2GP-PLYP-D3(BJ)": 7.94}, "Hartree–Fock_orbitals_[binding_eV,kinetic_eV,electrons]": [[8.5, 26.5, 2, "moved to the ionisation energy"], [9.1, 28.3, 8], [9.2, 27.1, 2], [9.7, 23.5, 2], [11.0, 32.4, 4], [13.3, 35.2, 6], [13.6, 26.8, 6], [14.3, 34.1, 2], [14.9, 33.2, 4], [15.8, 32.0, 6], [16.8, 38.9, 6], [16.9, 33.9, 6], [18.3, 27.9, 2], [18.8, 26.1, 4], [20.2, 24.6, 2], [22.1, 38.9, 10], [22.8, 31.1, 2], [27.4, 41.9, 12], [31.1, 39.0, 6], [305.7, 435.9, 36]], "BEB_cross_section_Å²": {"10 eV": 1.32, "12 eV": 4.18, "15 eV": 8.83, "20 eV": 17.5, "30 eV": 30.2, "50 eV": 40.5, "70 eV": 42.4, "100 eV": 40.9, "200 eV": 31.9, "500 eV": 18.5, "1000 eV": 11.2}, "its_peak": {"eV": 70, "Å²": 42.4}, "BEB_rate_coefficient_for_Maxwellian_electrons_m³_per_s": {"kT = 2 eV": {"value": 2e-15, "with_the_methods'_highest_and_lowest_ionisation_energies": [2e-15, 2.2e-15]}, "kT = 3 eV": {"value": 1.3e-14, "with_the_methods'_highest_and_lowest_ionisation_energies": [1.3e-14, 1.3e-14]}, "kT = 5 eV": {"value": 6.9e-14, "with_the_methods'_highest_and_lowest_ionisation_energies": [6.9e-14, 7.1e-14]}, "kT = 10 eV": {"value": 3.2e-13, "with_the_methods'_highest_and_lowest_ionisation_energies": [3.2e-13, 3.2e-13]}}, "on_G₀W₀'s_levels": {"G₀W₀_levels_[binding_eV,kinetic_eV,electrons,make-up]": [[8.3, 27.2, 2, "56% C 2p, 31% Bi 6p"], [9.0, 30.7, 8, "97% C 2p"], [9.2, 29.2, 2, "98% C 2p"], [9.4, 27.0, 2, "72% C 2p, 20% Bi 6p"], [10.0, 32.8, 4, "67% C 2p, 21% Bi 6p"], [12.0, 37.9, 6, "70% C 2p, 29% H 1s"], [12.5, 28.3, 6, "88% C 2p"], [12.6, 33.2, 2, "74% C 2p"], [13.3, 31.8, 4, "74% C 2p"], [14.3, 32.8, 6, "72% C 2p, 25% H 1s"], [14.8, 38.9, 6, "88% C 2p"], [15.1, 35.2, 6, "53% C 2p, 30% H 1s"], [16.5, 28.4, 2, "51% C 2p, 26% H 1s"], [16.9, 26.4, 4, "61% C 2p, 26% H 1s"], [18.0, 30.0, 2, "53% C 2p"], [19.2, 39.6, 8, "52% C 2p, 30% C 2s"], [19.4, 39.1, 2, "51% C 2p, 30% C 2s"], [19.6, 27.3, 2, "44% C 2p, 27% Bi 6s"], [23.2, 43.2, 10, "60% C 2s, 28% C 2p"], [23.4, 38.5, 2, "56% C 2s, 28% C 2p"], [26.1, 39.5, 6, "72% C 2s"], [279.7, 435.4, 36, "99% C 1s", "DFT's"]], "BEB_cross_section_Å²": {"10 eV": 1.38, "12 eV": 4.5, "15 eV": 10.4, "20 eV": 20.9, "30 eV": 35.6, "50 eV": 46.6, "70 eV": 48.3, "100 eV": 46.2, "200 eV": 35.8, "500 eV": 20.7, "1000 eV": 12.4}, "its_peak": {"eV": 68, "Å²": 48.3}, "BEB_rate_coefficient_for_Maxwellian_electrons_m³_per_s": {"kT = 2 eV": 2.2e-15, "kT = 3 eV": 1.5e-14, "kT = 5 eV": 8.1e-14, "kT = 10 eV": 3.7e-13}, "agreement": "Its first level, at 8.33 eV, is 2% above ωB97M-V's vertical ionisation energy without its spin–orbit shift. Its peak is 14% above that on Hartree–Fock's levels, and its rate at kT = 3 eV is 16% above theirs."}, "in_ωB97M-V": {"dipole_moment_D": 0.19, "mean_polarisability_Å³": 38.5}, "atoms_in_ωB97X-D3(BJ)_Å": "Bi 0.000 0.000 0.000; C 2.869 1.123 -0.857; C 3.765 1.984 -1.498; C 3.288 3.021 -2.302; C 1.913 3.197 -2.466; C 1.019 2.333 -1.828; C 1.488 1.292 -1.016; H 3.252 0.316 -0.226; H 4.842 1.843 -1.367; H 3.991 3.694 -2.803; H 1.534 4.009 -3.095; H -0.058 2.482 -1.967; C 0.757 2.357 2.025; C 0.685 3.096 3.209; C -0.226 2.739 4.206; C -1.069 1.642 4.016; C -0.998 0.907 2.829; C -0.083 1.254 1.826; H 1.478 2.642 1.253; H 1.346 3.955 3.355; H -0.281 3.318 5.132; H -1.784 1.358 4.793; H -1.666 0.048 2.694; C 1.898 -2.494 0.057; C 2.876 -3.381 0.515; C 3.486 -3.166 1.752; C 3.115 -2.064 2.527; C 2.139 -1.176 2.066; C 1.524 -1.383 0.826; H 1.428 -2.675 -0.916; H 3.162 -4.242 -0.096; H 4.251 -3.859 2.114; H 3.590 -1.894 3.498; H 1.860 -0.314 2.678", "run_times": ["ωB97X-D3(BJ) relaxations of a neutral species, with its vibrations, and its single points in four functionals and with spin–orbit coupling, and its ions at that structure, its Hartree–Fock orbitals and its dipole in small fields, in PySCF (34 atoms): 2,657 s on 32 vCPUs (AMD EPYC).", "ωB97X-D3(BJ) single points of a neutral and its cation, with the neutral's Hartree–Fock orbitals and G0W0 levels, in PySCF (34 atoms): 980 s on 60 vCPUs (Intel Xeon)."]}